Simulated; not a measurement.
{"property": "hyperfine couplings of a paramagnetic defect, as ESR and ENDOR would see them", "host": "bixbyite In₂O₃", "formula": "In2O3", "defect": "Mg on a site of In next to Zr on a site of In", "symbol": "Mg_In–Zr_In", "charge": 1, "spin_S": "1/2", "lies_on": "site 1 of In's 2 kinds (6 O at a mean 2.18 Å in the crystal) and site 2 of In's 2 kinds (6 O at a mean 2.19 Å in the crystal)", "method": "Every coupling is calculated by DFT, and not measured, in the plane-wave PAW program VASP 6.6.1 (a patched build), with the tensors as in Szász, Hornos, Marsman and Gali (Phys. Rev. B 88, 075202). Each is under its method's name: the screened hybrid HSE06; DD-PBE0, an unscreened hybrid with a share of 1/ε∞ = 0.232 of exact exchange (with ε∞ from r²SCAN in our DFT code); the meta-GGA r²SCAN; or the GGA PBEsol. With less exact exchange a trapped carrier tends to spread further. The cell has 160 sites, on r²SCAN's lattice from our DFT code, with the Γ point alone, a cutoff of 405 eV and the PAW files In_d, Mg_pv, O and Zr_sv_GW. The starting structure and the spin came from an earlier search over sites, shapes and spins, in r²SCAN and HSE06 in our DFT code. HSE06 relaxed it at that spin, aiming at forces under 0.05 eV/Å. Each method was then made self-consistent at that one structure and spin, from HSE06's orbitals. The contact term includes VASP's perturbative term for the core's polarisation at O, which VASP finds with a GGA's potential in every method. It leaves out the frozen core's polarisation at In, Mg and Zr. The calculation is scalar-relativistic, with no spin–orbit coupling, and so has no g shift and no orbital term. It has no vibrations either. Nuclear spins, moments and abundances are from EasySpin's table, after Stone (IAEA INDC(NDS)-0658 and 0650).", "lab_check": "For nuclei other than transition-metal guests' own, the method passed its check against 73 measured couplings of 45 centres: HSE06's median error in a coupling's size was 7%, with 65 within 30%. DD-PBE0's was 7%, r²SCAN's 10% and PBEsol's 19%. HSE06's median error in 16 measured quadrupole couplings' sizes was 8%, and 58 of 71 centres had the point group of their source's model. Signs weren't checked, and many of the measured values were read from abstracts or from others' tables. Another 8 measured centres have no finished calculation.", "known_error": "In tests in HSE06 on a few centres, the largest coupling of the atom with the most spin changed by up to 7% in a cell twice as large (5 centres, in SiC, AlN, Si₃N₄ and HfO₂), by up to 3% with a higher cutoff and finer grids (9 centres), and by under 1% when relaxed further (10). In the first two of those tests, weaker couplings changed by up to 11% and 6%. All of those were at the Γ point. For five more centres in smaller cells of InGaZnO₄, In₂O₃ and ZnO, three of them at a mean-value point, the higher cutoff and finer grids changed none by over 4%. In narrower gaps the spin reaches further, and the errors are larger: for Se⁺ in Si, in PBEsol, 512 sites on a mesh changed the nearest Si's coupling by about 20%, and a weaker one by over a factor of two. Each PAW file was tested on a few small radicals or free ions, against all-electron X2C in PySCF in the same functional, with the coupling's operator by our own code. Each isotope below has VASP's error in a for the worst test with s-like spin, and for the worst with pure p or d spin, whose a comes from polarisation alone, where there was such a test. Those errors are percentages of the all-electron HSE06 value, and a positive one lies on the side away from zero. With p or d spin, much of r²SCAN's and PBEsol's difference from HSE06 in a is this error in the core's treatment, so b and the atoms' spins compare the functionals more fairly. The field gradients weren't tested in that way. Quadrupole couplings of B, Zn, Ga, Ge and In may be somewhat off. Searching 61 defects again, with three times the random moves, found a lower state at 7 of their 183 stable charges (4%).", "definitions": "Couplings are for H = S·A·I, with the state's whole spin S, and include the sign of the isotope's magnetic moment. The isotropic part a is the contact term. The axial part b is half of the dipolar principal value of largest size, so an axial tensor has a + 2b along its axis and a − b across it. At g = 2, 28.0 MHz splits a line by 1 mT. Vzz is the electric field gradient's principal value of largest size, and η is |Vxx − Vyy|/|Vzz|. In the methods other than HSE06, b and Vzz are from the principal values whose axes lie nearest to HSE06's. An atom's spin is the net spin, in electrons, of all the space that is nearer to it than to any other atom, so a vacancy's is shared among its neighbours. The parts by angular momentum are those within its PAW sphere, which misses much of a diffuse orbital and can take in some of a neighbour's. Places are in Å from the defect's middle. They and the axes are in the Cartesian frame of the primitive cell below. A small v is a vacancy.", "notes": ["A small a of Zr is rough, and wasn't used in finding the point group. The couplings were calculated with VASP's fine grid doubled. "], "structure_in_HSE06": {"in_words": "One Mg lies on a 6-fold site of In, with 6 O at 2.12 to 2.20 Å. One Zr lies on a 6-fold site of In, with 6 O at 2.05 to 2.20 Å. Those two atoms are 3.25 Å apart.", "atoms_as_element_x_y_z_spin": ["Mg 1.23 -1.07 -0.03 0.00", "Zr -1.23 1.07 0.03 0.00", "O 0.23 0.38 1.29 0.00", "O -0.19 2.62 -0.88 0.00", "O -2.33 2.61 0.95 0.00", "O 2.25 -2.49 -1.21 0.05", "O -0.10 -0.10 -1.37 0.00", "O -2.77 0.38 -1.25 0.00", "O 2.66 0.25 -0.92 0.00", "O -0.13 -2.42 0.99 0.00", "O 2.49 -1.88 1.57 0.78", "O -2.44 -0.10 1.43 0.00"]}, "spin_on_all_atoms_by_element": {"HSE06": {"In": -0.03, "Mg": -0.01, "O": 1.03, "Zr": 0.0}, "DD-PBE0": {"In": -0.03, "Mg": 0.0, "O": 1.03, "Zr": 0.0}, "r²SCAN": {"In": -0.03, "Mg": -0.01, "O": 1.03, "Zr": 0.0}, "PBEsol": {"In": -0.01, "Mg": 0.0, "O": 1.02, "Zr": 0.0}}, "isotopes": {"²⁵Mg": {"I": "5/2", "γ/2π_MHz/T": -2.608, "Q_barn": 0.199, "natural_abundance_percent": 10.0, "tests_on_radicals": {"with s-like spin": {"all_electron_a_in_HSE06_MHz": -177, "VASP's_error_percent": {"HSE06": 0, "r²SCAN": -6, "PBEsol": 0}}, "VASP's_error_in_b_in_HSE06_percent": 1}}, "⁹¹Zr": {"I": "5/2", "γ/2π_MHz/T": -3.975, "Q_barn": -0.176, "natural_abundance_percent": 11.22, "tests_on_radicals": {"with pure d spin": {"all_electron_a_in_HSE06_MHz": 241, "VASP's_error_percent": {"HSE06": 16, "r²SCAN": 58}}, "with s-like spin": {"all_electron_a_in_HSE06_MHz": -255, "VASP's_error_percent": {"HSE06": -12, "r²SCAN": -9, "PBEsol": -10}}, "VASP's_error_in_b_in_HSE06_percent": 0}}, "¹⁷O": {"I": "5/2", "γ/2π_MHz/T": -5.774, "Q_barn": -0.0256, "natural_abundance_percent": 0.038, "tests_on_radicals": {"with s-like spin": {"all_electron_a_in_HSE06_MHz": -275, "VASP's_error_percent": {"HSE06": 3, "r²SCAN": 15, "PBEsol": 6}}, "with pure p spin": {"all_electron_a_in_HSE06_MHz": -58.8, "VASP's_error_percent": {"HSE06": 5, "r²SCAN": 69, "PBEsol": 19}}, "VASP's_error_in_b_in_HSE06_percent": 2}}, "¹¹⁵In": {"I": "9/2", "γ/2π_MHz/T": 9.386, "Q_barn": 0.77, "natural_abundance_percent": 95.71, "tests_on_radicals": {"with s-like spin": {"all_electron_a_in_HSE06_MHz": 3007, "VASP's_error_percent": {"HSE06": -3, "r²SCAN": 0, "PBEsol": 1}}, "with pure p spin": {"all_electron_a_in_HSE06_MHz": -489, "VASP's_error_percent": {"HSE06": -3, "r²SCAN": 2, "PBEsol": -2}}, "VASP's_error_in_b_in_HSE06_percent": 0}}}, "about_the_shells": "No symmetry was imposed on the runs. The approximate point group has those of the crystal's operations that keep the nearby atoms within 0.07 Å (0.2 Å in a flexible network, if its bonds match), and the main spins and their couplings within 15%, in HSE06 or on a mesh if one was run. Spins and tensors are averaged over it, since the supercell and its k-point often have less symmetry than the defect. Where they split like nuclei by more than that, the group found is too low. A shell is the nuclei of one element that lie about as far from the defect's middle and whose principal values match within about 5% of the largest, by symmetry or by chance. Its values are their mean, and its place, neighbours and axis are those of one of them. Only the defect's own atoms, those with the most spin and the most strongly coupled are given, and none that lies nearly as close to the defect's image in the next cell. The values are for one frozen structure, whose spin can be gathered on fewer atoms than ESR finds. A real centre that hops or tunnels between like distortions shows their average, and one on another of the host's sites may differ.", "approximate_point_group": "C1", "shells": [{"nucleus": "²⁵Mg", "count": 1, "role": "the defect's own", "place_Å": "1.23 -1.07 -0.03", "from_the_nearest_atom_with_the_most_spin_Å": 2.19, "neighbours": "6 O at 2.12 to 2.20 Å", "spin_on_each_atom": {"HSE06": -0.005, "DD-PBE0": -0.004, "r²SCAN": -0.005, "PBEsol": -0.003}, "spin_in_its_sphere_in_HSE06": {"s": -0.001, "p": -0.001}, "isotropic_a_MHz": {"HSE06": 2.0, "DD-PBE0": 1.98, "r²SCAN": 1.89, "PBEsol": 1.77}, "axial_b_MHz": {"HSE06": -0.22, "DD-PBE0": -0.22, "r²SCAN": -0.17, "PBEsol": -0.15}, "principal_values_in_HSE06_MHz": [2.23, 2.23, 1.56], "axis_of_b_in_HSE06": "0.56 -0.40 0.73", "quadrupole_coupling_eQVzz/h_MHz": {"HSE06": 6.19, "DD-PBE0": 6.14, "r²SCAN": 5.58, "PBEsol": 5.46}, "η_in_HSE06": 0.18}, {"nucleus": "⁹¹Zr", "count": 1, "role": "the defect's own", "place_Å": "-1.23 1.07 0.03", "from_the_nearest_atom_with_the_most_spin_Å": 4.98, "neighbours": "6 O at 2.05 to 2.20 Å", "spin_on_each_atom": {"HSE06": 0.0, "DD-PBE0": 0.0, "r²SCAN": 0.0, "PBEsol": 0.0}, "isotropic_a_MHz": {"HSE06": -0.11, "DD-PBE0": -0.1, "r²SCAN": 0.0, "PBEsol": -0.13}, "axial_b_MHz": {"HSE06": -0.1, "DD-PBE0": -0.1, "r²SCAN": -0.1, "PBEsol": -0.09}, "principal_values_in_HSE06_MHz": [-0.31, -0.03, 0.01], "axis_of_b_in_HSE06": "0.75 -0.40 0.52", "quadrupole_coupling_eQVzz/h_MHz": {"HSE06": 34.0, "DD-PBE0": 33.9, "r²SCAN": 33.6, "PBEsol": 33.2}, "η_in_HSE06": 0.17}, {"nucleus": "¹⁷O", "count": 1, "role": "the one with the most spin in HSE06", "place_Å": "2.49 -1.88 1.57", "neighbours": "1 Mg at 2.19 Å and 2 In at 2.19 to 2.29 Å", "spin_on_each_atom": {"HSE06": 0.784, "DD-PBE0": 0.775, "r²SCAN": 0.662, "PBEsol": 0.519}, "spin_in_its_sphere_in_HSE06": {"s": 0.011, "p": 0.634}, "isotropic_a_MHz": {"HSE06": -43.4, "DD-PBE0": -41.5, "r²SCAN": -80.6, "PBEsol": -21.6}, "core's_part_of_a_in_HSE06_MHz": 101, "axial_b_MHz": {"HSE06": -117, "DD-PBE0": -116, "r²SCAN": -100, "PBEsol": -76.1}, "principal_values_in_HSE06_MHz": [-277, 74.1, 72.4], "axis_of_b_in_HSE06": "-0.34 0.61 0.72", "quadrupole_coupling_eQVzz/h_MHz": {"HSE06": -13.7, "DD-PBE0": -13.6, "r²SCAN": -11.3, "PBEsol": -8.2}, "η_in_HSE06": 0.15}, {"nucleus": "¹¹⁵In", "count": 1, "place_Å": "3.85 -3.33 -0.07", "from_the_nearest_atom_with_the_most_spin_Å": 2.58, "neighbours": "5 O at 2.09 to 2.19 Å", "spin_on_each_atom": {"HSE06": -0.005, "DD-PBE0": -0.005, "r²SCAN": -0.005, "PBEsol": -0.001}, "spin_in_its_sphere_in_HSE06": {"s": -0.009, "p": -0.008, "d": 0.007}, "isotropic_a_MHz": {"HSE06": -216, "DD-PBE0": -211, "r²SCAN": -201, "PBEsol": -124}, "axial_b_MHz": {"HSE06": 1.68, "DD-PBE0": 1.67, "r²SCAN": 1.52, "PBEsol": 1.28}, "principal_values_in_HSE06_MHz": [-219, -217, -213], "axis_of_b_in_HSE06": "0.26 0.62 0.74", "quadrupole_coupling_eQVzz/h_MHz": {"HSE06": 147, "DD-PBE0": 146, "r²SCAN": 134, "PBEsol": 129}, "η_in_HSE06": 0.58}, {"nucleus": "¹¹⁵In", "count": 1, "place_Å": "4.25 -1.07 2.59", "from_the_nearest_atom_with_the_most_spin_Å": 2.19, "neighbours": "6 O at 2.13 to 2.19 Å", "spin_on_each_atom": {"HSE06": -0.01, "DD-PBE0": -0.009, "r²SCAN": -0.009, "PBEsol": -0.006}, "spin_in_its_sphere_in_HSE06": {"s": -0.006, "p": -0.007, "d": 0.001}, "isotropic_a_MHz": {"HSE06": -159, "DD-PBE0": -158, "r²SCAN": -162, "PBEsol": -132}, "axial_b_MHz": {"HSE06": -3.99, "DD-PBE0": -4.01, "r²SCAN": -3.78, "PBEsol": -2.21}, "principal_values_in_HSE06_MHz": [-167, -155, -154], "axis_of_b_in_HSE06": "1.00 -0.01 0.00", "quadrupole_coupling_eQVzz/h_MHz": {"HSE06": -93.1, "DD-PBE0": -92.4, "r²SCAN": -83.9, "PBEsol": -84.2}, "η_in_HSE06": 0.22}, {"nucleus": "¹¹⁵In", "count": 1, "place_Å": "3.82 1.10 5.11", "from_the_nearest_atom_with_the_most_spin_Å": 4.82, "neighbours": "6 O at 2.12 to 2.32 Å", "spin_on_each_atom": {"HSE06": 0.0, "DD-PBE0": 0.0, "r²SCAN": 0.0, "PBEsol": 0.002}, "spin_in_its_sphere_in_HSE06": {"s": -0.002, "p": -0.001, "d": 0.002}, "isotropic_a_MHz": {"HSE06": -55.5, "DD-PBE0": -56.3, "r²SCAN": -79.7, "PBEsol": -73.6}, "axial_b_MHz": {"HSE06": 1.42, "DD-PBE0": 1.52, "r²SCAN": 1.99, "PBEsol": 2.7}, "principal_values_in_HSE06_MHz": [-57.1, -56.8, -52.7], "axis_of_b_in_HSE06": "0.48 0.65 0.59", "quadrupole_coupling_eQVzz/h_MHz": {"HSE06": -93.3, "DD-PBE0": -93.3, "r²SCAN": -89.7, "PBEsol": -91.1}, "η_in_HSE06": 0.76}, {"nucleus": "¹⁷O", "count": 1, "place_Å": "2.60 -0.17 3.61", "from_the_nearest_atom_with_the_most_spin_Å": 2.66, "neighbours": "4 In at 2.13 to 2.32 Å", "spin_on_each_atom": {"HSE06": 0.114, "DD-PBE0": 0.118, "r²SCAN": 0.154, "PBEsol": 0.17}, "spin_in_its_sphere_in_HSE06": {"s": 0.003, "p": 0.105}, "isotropic_a_MHz": {"HSE06": -16.4, "DD-PBE0": -15.9, "r²SCAN": -23.9, "PBEsol": -9.9}, "core's_part_of_a_in_HSE06_MHz": 17.4, "axial_b_MHz": {"HSE06": -20.0, "DD-PBE0": -20.7, "r²SCAN": -26.0, "PBEsol": -27.0}, "principal_values_in_HSE06_MHz": [-56.4, 3.8, 3.37], "axis_of_b_in_HSE06": "0.08 0.65 0.75", "quadrupole_coupling_eQVzz/h_MHz": {"HSE06": -1.78, "DD-PBE0": -1.82, "r²SCAN": -2.06, "PBEsol": -2.1}, "η_in_HSE06": 0.44}, {"nucleus": "¹¹⁵In", "count": 1, "place_Å": "1.20 -3.66 2.23", "from_the_nearest_atom_with_the_most_spin_Å": 2.29, "neighbours": "6 O at 2.12 to 2.29 Å", "spin_on_each_atom": {"HSE06": -0.005, "DD-PBE0": -0.005, "r²SCAN": -0.005, "PBEsol": -0.004}, "spin_in_its_sphere_in_HSE06": {"s": -0.002, "p": -0.004, "d": -0.001}, "isotropic_a_MHz": {"HSE06": -50.1, "DD-PBE0": -49.1, "r²SCAN": -50.5, "PBEsol": -53.5}, "axial_b_MHz": {"HSE06": -2.27, "DD-PBE0": -2.22, "r²SCAN": -2.23, "PBEsol": -1.94}, "principal_values_in_HSE06_MHz": [-54.6, -48.7, -46.9], "axis_of_b_in_HSE06": "0.76 0.60 -0.25", "quadrupole_coupling_eQVzz/h_MHz": {"HSE06": 185, "DD-PBE0": 184, "r²SCAN": 165, "PBEsol": 152}, "η_in_HSE06": 0.52}], "agreement_between_methods": {"about": "Each is against HSE06. The overlap is 1 − Σ|s − s′|/Σ(|s| + |s′|) over all atoms, and is 1 where their spins are the same. The counts and the mean are over the shells above that have a principal value of 5 MHz or more in HSE06, and the mean is of the changes' sizes, in the principal value whose axis lies nearest to that of HSE06's largest. DD-PBE0 has nearly HSE06's share of exact exchange in this host, so their agreement is little test.", "DD-PBE0": {"overlap_of_the_atoms'_spins": 0.99, "shells_with_the_same_sign_of_a": "6 of 6", "same_strongest_shell": true, "mean_change_in_the_largest_principal_value_percent": 2}, "r²SCAN": {"overlap_of_the_atoms'_spins": 0.89, "shells_with_the_same_sign_of_a": "6 of 6", "same_strongest_shell": true, "mean_change_in_the_largest_principal_value_percent": 15}, "PBEsol": {"overlap_of_the_atoms'_spins": 0.75, "shells_with_the_same_sign_of_a": "6 of 6", "same_strongest_shell": true, "mean_change_in_the_largest_principal_value_percent": 25}}, "host_crystal": {"space_group": "Ia-3", "primitive_cell_Å": ["5.0785 5.0785 5.0785", "5.0785 -5.0785 -5.0785", "-5.0785 5.0785 -5.0785"], "supercell_matrix": [[-1, 1, 0], [-1, -1, -2], [-1, -2, -1]], "nearest_image_Å": 14.4}, "run_times": ["a rough start in PBEsol or PBEsol+U, an HSE06 relaxation, and the couplings in HSE06 and then in the three other methods, in VASP (160 atoms): 12,855 s on 32 vCPUs (AMD EPYC)."]}